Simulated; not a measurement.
{"formula": "SrAuGa4", "space_group": "Cmcm", "property": "electric field gradients and quadrupole couplings", "method": {"name": "r²SCAN", "program": "dft", "known_error": "These runs use's own PAW data, which differ from the ground state's."}, "notes": ["The gradients are for atoms at rest. Vzz is the tensor's principal value of largest size. A coupling is the size of eQVzz/h, for the isotope's tabulated quadrupole moment Q (Stone, IAEA, INDC(NDS)-0833, 2021). A site's number counts its element's sites in the structure's order.", "Spin–orbit coupling is left out, which can move the gradients at and beside Au. In our tests it moved some heavy elements' by next to nothing, and Bi's in Bi₂Se₃ by over half."], "caution": "Some of these results are doubtful; see the notes after them.", "values": {"sites": {"Sr": {"Vzz_1e21_V_per_m2": 3.43, "asymmetry": 0.06, "isotope": "87Sr", "quadrupole_coupling_size_MHz": 25.3, "highest_NQR_line_MHz": 4.21}, "Au": {"Vzz_1e21_V_per_m2": 3.17, "asymmetry": 0.15, "Vzz_axis": "along c", "isotope": "197Au", "quadrupole_coupling_size_MHz": 42.0, "highest_NQR_line_MHz": 21.1}, "Ga1": {"Vzz_1e21_V_per_m2": -5.98, "asymmetry": 0.61, "isotope": "69Ga", "quadrupole_coupling_size_MHz": 24.7, "highest_NQR_line_MHz": 13.1}, "Ga2": {"Vzz_1e21_V_per_m2": -6.63, "asymmetry": 0.08, "isotope": "69Ga", "quadrupole_coupling_size_MHz": 27.4, "highest_NQR_line_MHz": 13.7}, "Ga3": {"Vzz_1e21_V_per_m2": -4.43, "asymmetry": 0.31, "isotope": "69Ga", "quadrupole_coupling_size_MHz": 18.3, "highest_NQR_line_MHz": 9.29}}}, "structure": {"cell": {"a": 4.443, "b": 15.958, "c": 6.882}, "sites": [["Sr", "4c", 0, 0.3743, 0.25], ["Au", "4c", 0, 0.7208, 0.25], ["Ga", "4a", 0, 0, 0], ["Ga", "4c", 0, 0.561, 0.25], ["Ga", "8f", 0, 0.1739, 0.0544]], "relaxed_in": "r²SCAN", "starting_structure": "a calculated one from the Alexandria database"}, "ground_state": {"method": "r²SCAN", "program": "dft", "energy_above_hull_meV_per_atom": 112, "magnetic_order": "none"}, "notes_on_the_results": {"notes": ["At Au, a coarser mesh of k-points changes the gradient by 10%.", "By Löwdin's projections in the DFT code, Au's d orbitals hold 9.50 electrons, and dxy + dx²−y² − (dxz + dyz)/2 − dz² is −0.03, with z along the axis of Vzz. These counts move charge from anions to cations, so they compare only between sites with like neighbours, and to about 0.03 electron. A positive imbalance makes Vzz more positive, but uneven p orbitals, which aren't counted, often outweigh it.", "The gradient at Au is less sure than the known error says. Those of linear gold(I) were 11 to 38% too small, and those of square-planar gold(III) up to 1.9 mm/s off, most of all where the measured one is near zero.", "At Sr, Ga1, Ga2 and Ga3, a coarser mesh of k-points may change the gradient by up to a quarter, or by 0.04 × 10²¹ V/m² where it is small."]}, "run_times": {"this_property": ["r²SCAN single point with electric field gradients (12 atoms, 756 k-points): 86 s on 4 vCPUs (Intel Xeon).", "r²SCAN single point with electric field gradients on a coarser k-mesh as a check (12 atoms, 384 k-points): 26 s on 4 vCPUs (Intel Xeon).", "r²SCAN single point (12 atoms, 384 k-points): 12 s on 16 vCPUs (AMD EPYC).", "Together these used 11 vCPU-minutes."]}}